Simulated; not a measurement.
{"material": "amorphous SiO₂/largely crystalline HfO₂ with an oxide layer of Sc, at 3.6×10¹⁴ cations/cm²", "family": "thinner and thicker dipole layers between amorphous silica and largely crystalline hafnia", "design": {"dopant": "Sc", "codopant": null, "share": 50, "cations": 4}, "added_cations_1e14_per_cm2": {"Sc": 3.63}, "method": "Learned potentials made this structure. NEP89 quenched the two films, and PET-MAD relaxed them, and then, with every mass set to 25 u, melted the middle of the stack at 5000 K, held it at 3200 K for 4.5 ps, cooled it to 1400 K in 9 ps and then to 100 K, and relaxed it. r²SCAN at 500 eV (PAW, Γ point, dipole correction) then relaxed it for up to 12 steps, towards 0.12 eV/Å. Atoms tagged 0 stayed where the potentials put them, and those tagged 2 moved as one body. The undoped stacks' and crystalline oxides' values were calculated beforehand in the DFT code, with the same PAW files. A threshold shift is the vacuum step of a blank, which is the same stack with a layer of HfO₂, less this stack's. The blank's layer has as many cations as this one. What HSE06 adds to the blank is taken from a blank with eight. No cell was tested for whether bonds still join the silica to the hafnia.", "check_against_measurements": "At this dose the method failed its check. With La, Al and Y, mean shifts from the blank were 0.165 V off, where predicting no shift gives 0.166, though the three came out in the measured order. From the stack with no layer, which wasn't the check's zero, they were 0.05 V off. The measured values were interpolated or scaled from other doses, and the other elements and quantities are unchecked at this one. Measured with Sc alone, in other stacks: −0.05 V for a whole film of its oxide, with fixed charge taken out (Adachi et al., ECS Transactions 11(4), 157, 2007).", "limits": "There is no silicon channel, gate metal or fixed charge, and the layer was put at the interface by hand. The potentials have no explicit long-range electrostatics. PET-MAD's energies favour large dipoles more than r²SCAN's do, so it probably exaggerates differences between layers. The slab's free faces can set its gap. The melt's height is fixed by an assumed volume for each oxide, which the added thickness mostly repeats.", "note": "This is one small glass. Its step scatters from glass to glass by 0.6 to 1.2 V, depending on the layer, so only the mean of many is a prediction. A state's shares are as the DFT code divides it among the atoms, and another division would give other shares.", "zero_of_the_shifts": "The blank only adds HfO₂ to HfO₂, which should shift nothing, yet its vacuum step lies 0.21 ± 0.05 V from that of the stack with no layer, for an unknown cause. So the zero of these shifts is unsure by about that much, and those from the blank were mostly more negative than the measured ones. This layer's mean shift is negative from the blank and positive from the stack with no layer, so the calculation doesn't show which way it moves a threshold.", "threshold_shift_of_all_cells_V": {"mean": -0.007, "standard_error": 0.067, "cells": 128, "mean_from_the_stack_with_no_layer": 0.206}, "r2SCAN": {"vacuum_step_hafnia_less_silica_eV": -2.091, "slab_gap_eV": 3.894, "highest_filled_state_shares": {"O": 0.93, "Si": 0.01, "Hf": 0.03, "Sc": 0.03}, "lowest_empty_state_shares": {"O": 0.36, "Si": 0.0, "Hf": 0.38, "Sc": 0.25}, "threshold_shift_V": -0.156, "largest_force_left_eV_per_angstrom": 0.447, "dopants": {"Sc": {"effective_coordination_number": 4.35, "oxygen_bond_angstrom": 2.052, "share_of_its_oxygens_on_Si": 0.65, "share_of_its_oxygens_on_Hf": 0.53}}, "Si_O_Si_bridges": 43, "oxygens_on_one_Si": 11, "O_O_bonds": 0}, "structure_from_the_learned_potentials": {"cell_angstrom": [10.5, 10.5, 27.0], "elements": "O O O O Si Si O Si Si Si Si O O Si O O O O Si O O O Si O O O Si Si O Si Si Si Si O O O O Si O O O Si O Si O O O O Si O O O O O O Si Si O Si O O O O O Si O O O O Si O O Hf O O O O O O O O O O O O O O Hf O Hf O Hf O O Hf O O O O O Hf Hf O Hf O O O O O Hf O Hf Hf Hf O Hf O Hf O Hf O O O O O O Hf Hf Hf O Hf O O O Hf Hf Hf O O O O Hf Hf O O Sc Sc Sc Sc O O O O O", "tags": "1110011010111111010010010010010001010111011110111000001101001110101001011121111211222112221122121211212122222221122212121212111222121121211211121111111111", "positions_angstrom": [[1.602, 3.41, 10.678], [0.301, 9.566, 14.547], [0.343, 6.33, 17.559], [1.158, 9.436, 7.085], [10.282, 9.322, 7.891], [3.938, 7.427, 11.976], [3.951, 10.445, 13.363], [3.871, 9.848, 6.399], [1.063, 2.183, 11.61], [7.702, 5.45, 6.35], [4.18, 0.114, 9.227], [4.022, 8.952, 11.537], [1.029, 5.905, 10.807], [5.092, 6.913, 14.78], [0.791, 5.22, 13.526], [8.65, 4.893, 12.433], [6.388, 6.367, 6.151], [1.681, 9.469, 12.223], [8.786, 3.986, 8.743], [4.925, 8.612, 6.229], [10.294, 4.483, 8.995], [4.45, 1.598, 8.72], [5.206, 7.167, 6.912], [0.297, 1.201, 10.554], [5.641, 7.363, 8.477], [8.546, 9.056, 5.311], [1.087, 6.306, 12.384], [4.771, 2.083, 7.207], [7.656, 3.997, 5.616], [1.204, 4.686, 9.742], [1.164, 9.407, 5.473], [3.706, 4.853, 7.807], [9.131, 0.048, 5.714], [4.931, 4.878, 8.89], [3.899, 6.18, 6.872], [8.114, 3.592, 10.133], [9.299, 10.493, 7.344], [7.534, 4.542, 11.338], [6.363, 0.938, 12.088], [2.598, 6.863, 12.62], [9.624, 7.906, 7.43], [9.764, 10.484, 10.609], [0.058, 7.535, 12.703], [6.509, 2.325, 13.052], [5.693, 10.197, 9.678], [0.422, 7.996, 5.065], [3.118, 0.3, 10.392], [4.405, 6.539, 10.745], [5.544, 6.182, 9.651], [3.931, 3.467, 6.975], [6.352, 2.299, 7.075], [4.395, 0.877, 6.164], [0.125, 0.099, 5.007], [2.744, 9.601, 5.214], [0.556, 0.941, 16.381], [3.031, 10.319, 11.954], [9.46, 7.758, 5.795], [8.234, 0.372, 10.246], [7.792, 2.586, 6.421], [8.871, 6.288, 5.574], [6.843, 5.805, 10.551], [6.431, 3.601, 12.072], [5.282, 8.229, 15.81], [8.246, 1.367, 5.432], [6.81, 10.375, 10.825], [8.867, 2.793, 7.632], [2.346, 1.441, 12.336], [2.251, 5.004, 8.506], [7.91, 5.144, 7.956], [0.355, 9.076, 12.989], [3.472, 9.816, 7.987], [10.312, 9.404, 9.516], [9.712, 0.832, 17.891], [2.997, 9.618, 18.238], [1.372, 9.518, 21.99], [6.514, 6.184, 14.761], [0.294, 2.616, 18.186], [8.392, 5.933, 18.351], [5.596, 6.22, 17.778], [6.614, 6.019, 21.993], [6.878, 9.028, 11.677], [6.03, 4.136, 16.432], [1.686, 7.767, 20.173], [9.429, 9.522, 21.94], [9.426, 6.027, 21.947], [3.784, 6.126, 15.183], [8.566, 4.234, 16.203], [5.467, 0.77, 21.561], [4.216, 4.277, 19.98], [8.058, 6.023, 20.471], [5.54, 9.408, 18.04], [4.224, 7.857, 17.745], [4.216, 0.77, 19.975], [6.942, 4.272, 20.177], [7.21, 5.805, 16.549], [6.941, 0.771, 20.177], [3.079, 6.038, 18.238], [4.172, 6.03, 21.938], [8.457, 0.726, 16.264], [5.902, 0.771, 16.365], [5.47, 4.271, 21.564], [4.445, 0.758, 17.865], [6.94, 7.771, 20.179], [4.62, 4.28, 17.912], [1.689, 0.77, 20.173], [9.468, 0.771, 19.987], [9.428, 2.521, 21.942], [6.615, 9.521, 21.993], [1.687, 4.274, 20.167], [2.804, 9.519, 20.457], [4.173, 9.522, 21.93], [9.526, 7.781, 17.933], [1.717, 9.751, 16.399], [0.224, 0.769, 21.568], [9.468, 4.274, 19.988], [5.466, 7.77, 21.565], [7.36, 9.749, 14.481], [0.224, 4.27, 21.568], [9.673, 9.995, 12.234], [0.222, 7.768, 21.571], [2.492, 7.897, 16.418], [1.37, 6.016, 21.991], [8.275, 9.61, 18.307], [1.371, 2.523, 21.984], [5.311, 2.409, 14.094], [3.086, 2.372, 18.353], [7.039, 2.436, 16.639], [2.807, 6.021, 20.46], [8.056, 9.521, 20.469], [4.174, 2.522, 21.929], [9.835, 4.379, 17.812], [6.615, 2.521, 21.988], [7.913, 2.194, 13.951], [0.267, 9.382, 17.744], [8.058, 2.521, 20.467], [2.141, 5.815, 16.379], [2.806, 2.522, 20.455], [0.713, 4.31, 16.3], [5.624, 2.462, 18.166], [9.469, 7.768, 19.987], [8.137, 7.737, 16.471], [1.794, 2.577, 16.668], [6.997, 9.524, 16.561], [4.216, 7.77, 19.977], [1.913, 2.655, 14.726], [9.775, 4.005, 13.762], [8.933, 0.422, 14.261], [3.457, 1.746, 14.156], [5.796, 9.492, 13.207], [3.241, 4.102, 16.552], [10.444, 2.5, 12.737], [4.998, 7.507, 13.256], [8.284, 2.471, 18.253], [3.155, 0.757, 16.186]]}, "structure_after_r2SCAN": {"cell_angstrom": [10.5, 10.5, 27.0], "elements": "O O O O Si Si O Si Si Si Si O O Si O O O O Si O O O Si O O O Si Si O Si Si Si Si O O O O Si O O O Si O Si O O O O Si O O O O O O Si Si O Si O O O O O Si O O O O Si O O Hf O O O O O O O O O O O O O O Hf O Hf O Hf O O Hf O O O O O Hf Hf O Hf O O O O O Hf O Hf Hf Hf O Hf O Hf O Hf O O O O O O Hf Hf Hf O Hf O O O Hf Hf Hf O O O O Hf Hf O O Sc Sc Sc Sc O O O O O", "tags": "1110011010111111010010010010010001010111011110111000001101001110101001011121111211222112221122121211212122222221122212121212111222121121211211121111111111", "positions_angstrom": [[1.834, 3.223, 10.398], [-0.148, 9.241, 14.395], [-0.439, 6.081, 17.085], [1.158, 9.436, 7.085], [10.282, 9.322, 7.891], [3.668, 7.386, 11.798], [3.926, 10.361, 13.215], [3.871, 9.848, 6.399], [1.158, 2.217, 11.478], [7.702, 5.45, 6.35], [4.112, 0.132, 9.222], [3.777, 8.893, 11.33], [0.84, 5.538, 10.914], [4.503, 6.764, 14.609], [0.547, 5.512, 13.763], [8.476, 4.937, 12.496], [6.388, 6.367, 6.151], [1.542, 9.479, 12.341], [8.786, 3.986, 8.743], [4.925, 8.612, 6.229], [10.323, 4.383, 8.926], [4.45, 1.598, 8.72], [5.206, 7.167, 6.912], [0.208, 1.255, 10.564], [5.641, 7.363, 8.477], [8.546, 9.056, 5.311], [0.833, 6.273, 12.337], [4.771, 2.083, 7.207], [7.656, 3.997, 5.616], [1.221, 4.544, 9.683], [1.164, 9.407, 5.473], [3.706, 4.853, 7.807], [9.131, 0.048, 5.714], [4.95, 4.855, 8.859], [3.899, 6.18, 6.872], [8.116, 3.658, 10.154], [9.299, 10.493, 7.344], [7.436, 4.544, 11.347], [6.309, 0.842, 12.002], [2.324, 6.865, 12.457], [9.624, 7.906, 7.43], [9.678, 10.544, 10.526], [-0.22, 7.513, 12.304], [6.601, 2.188, 12.949], [5.598, 10.154, 9.658], [0.422, 7.996, 5.065], [3.004, 0.349, 10.349], [4.238, 6.472, 10.639], [5.482, 6.179, 9.632], [3.931, 3.467, 6.975], [6.352, 2.299, 7.075], [4.395, 0.877, 6.164], [0.125, 0.099, 5.007], [2.744, 9.601, 5.214], [-0.305, 0.796, 15.924], [2.892, 10.285, 11.888], [9.46, 7.758, 5.795], [8.157, 0.392, 10.101], [7.792, 2.586, 6.421], [8.871, 6.288, 5.574], [6.72, 5.809, 10.603], [6.376, 3.499, 12.035], [4.634, 8.013, 15.703], [8.246, 1.367, 5.432], [6.776, 10.33, 10.721], [8.867, 2.793, 7.632], [2.296, 1.391, 12.347], [2.251, 5.004, 8.506], [7.91, 5.144, 7.956], [0.11, 9.001, 12.8], [3.472, 9.816, 7.987], [10.31, 9.433, 9.514], [8.943, 0.728, 17.688], [2.218, 9.4, 18.043], [0.624, 9.352, 21.784], [5.89, 5.969, 14.619], [-0.411, 2.43, 17.896], [7.718, 5.753, 18.161], [4.856, 6.05, 17.704], [5.867, 5.853, 21.786], [6.869, 8.946, 11.515], [5.096, 4.021, 16.25], [0.939, 7.601, 19.967], [8.682, 9.356, 21.734], [8.678, 5.861, 21.741], [3.184, 5.956, 14.98], [7.639, 4.001, 16.126], [4.719, 0.604, 21.355], [3.469, 4.111, 19.774], [7.311, 5.857, 20.264], [4.785, 9.255, 17.887], [3.442, 7.635, 17.579], [3.469, 0.604, 19.769], [6.195, 4.106, 19.971], [6.408, 5.621, 16.457], [6.194, 0.605, 19.97], [2.352, 5.983, 18.14], [3.425, 5.864, 21.732], [7.626, 0.665, 16.155], [5.047, 0.581, 16.11], [4.723, 4.105, 21.358], [3.689, 0.552, 17.687], [6.193, 7.605, 19.973], [3.744, 4.218, 17.734], [0.942, 0.604, 19.967], [8.721, 0.605, 19.78], [8.681, 2.355, 21.735], [5.868, 9.355, 21.786], [0.94, 4.108, 19.961], [2.057, 9.353, 20.25], [3.426, 9.356, 21.724], [8.815, 7.569, 17.717], [0.987, 9.521, 16.184], [-0.524, 0.603, 21.362], [8.72, 4.108, 19.782], [4.719, 7.604, 21.359], [7.005, 9.542, 14.433], [-0.523, 4.104, 21.362], [9.522, 10.022, 12.11], [-0.526, 7.602, 21.365], [1.734, 7.696, 16.132], [0.623, 5.85, 21.785], [7.543, 9.445, 18.115], [0.624, 2.357, 21.778], [5.566, 2.202, 14.201], [2.286, 2.16, 18.094], [6.174, 2.319, 16.432], [2.06, 5.855, 20.253], [7.309, 9.355, 20.263], [3.426, 2.356, 21.723], [9.078, 4.148, 17.528], [5.868, 2.355, 21.782], [8.126, 2.05, 13.59], [-0.521, 9.251, 17.469], [7.311, 2.355, 20.261], [1.264, 5.682, 15.735], [2.058, 2.356, 20.248], [-0.24, 3.911, 15.743], [4.807, 2.304, 17.945], [8.722, 7.602, 19.78], [7.365, 7.554, 16.363], [1.137, 2.361, 16.346], [6.265, 9.369, 16.435], [3.468, 7.604, 19.771], [1.991, 2.635, 14.594], [9.564, 3.87, 13.715], [8.667, 0.231, 14.411], [3.474, 1.547, 14.214], [5.686, 9.306, 12.994], [2.161, 4.143, 16.585], [10.685, 2.978, 12.491], [4.641, 7.453, 13.128], [7.539, 2.317, 18.092], [2.39, 0.504, 16.002]]}, "run_times": ["melt and quench of 2 cells with the learned potential PET-MAD, 64 runs (154 atoms): 1,883 to 4,346 s each on 4 vCPUs (AMD EPYC, Intel Xeon).", "r²SCAN relaxation, 128 runs (154 atoms): 101 to 874 s each on 16 vCPUs (AMD EPYC, Intel Xeon).", "HSE06 single point, 4 runs (154 atoms): 328 to 434 s each on 16 vCPUs (AMD EPYC)."]}